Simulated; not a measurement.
{"formula": "CeSbN", "space_group": "P4/nmm", "property": "plasma frequency and Fermi velocity", "method": {"name": "r²SCAN", "program": "The DFT code and BoltzTraP2 26.3.1", "known_error": "In our tests on 28 metals, its plasma frequencies missed the measured ones by 13% in the median and were mostly too high, most of all in the magnets Fe and FeSn, at 1.7 and 2.6 times the measured."}, "notes": ["BoltzTraP2 interpolated the bands from 13356 irreducible k-points. The sums over the Fermi surface are at 300 K, without spin–orbit coupling. The plasma frequency is Drude's, unscreened. All electrons are taken to have one mean free path λ, which isn't calculated. Correlations that make electrons heavier are left out.", "Where Ce's 4f states lie at the Fermi level, their correlation can make the real velocity and plasma frequency far lower.", "The remaining notes are on the crystal's structure and ground state.", "r²SCAN leaves the 4f electron of trivalent Ce at the Fermi level, which can make an insulator a metal. A partly filled 4f shell has several states in r²SCAN, and a calculation can end in one that is up to 0.1 eV per atom above the lowest."], "caution": "The crystal's structure or ground state is in some doubt; see the notes after the results.", "values": {"plasma_frequency_eV": 2.88, "rms_fermi_velocity_1e5_m_per_s": 3.86, "resistivity_times_mean_free_path_1e-16_ohm_m2": 26.2, "lowest_plasma_frequency_eV": 0.31, "highest_plasma_frequency_eV": 3.52, "resistivity_times_mean_free_path_along_best_axis_1e-16_ohm_m2": 17.6, "resistivity_times_mean_free_path_along_worst_axis_1e-16_ohm_m2": null}, "structure": {"origin_choice": 2, "cell": {"a": 4.109, "c": 7.788}, "sites": [["Ce", "2c", 0.25, 0.25, 0.1339], ["Sb", "2c", 0.25, 0.25, 0.5602], ["N", "2a", 0.75, 0.25, 0]], "relaxed_in": "r²SCAN", "starting_structure": "a calculated one from the Alexandria database"}, "ground_state": {"method": "r²SCAN", "program": "dft", "energy_above_hull_meV_per_atom": 0, "magnetic_order": "none"}, "notes_on_the_results": {"notes": ["The plasma frequency is 3.52 eV in the ab plane and 0.31 along c, with a root mean square of 2.88. On their own k-mesh, these sums have 0.47 states per eV and atom at the Fermi level.", "The resistivity times λ is 17.6 × 10⁻¹⁶ Ω m² in the ab plane and 1400 along c, with a harmonic mean of 26.2. A product of over 999 isn't given as a value, since it is only rough, and the k-mesh's noise can make it far too low.", "The remaining notes are on the crystal's structure and ground state.", "Spin–orbit coupling takes the ground state's density of states at the Fermi level from 0.47 to 0.66 per eV per atom. So large a change may come from a sharp peak, and is then unreliable."]}, "run_times": {"this_property": ["r²SCAN single point with band energies, 2 runs (6 atoms, 384 k-points): 12 s (bands at 65 k-points) and 44 s (bands at 160 k-points) on 4 vCPUs (Intel Xeon).", "r²SCAN single point with band energies, 21 runs (6 atoms, 384 k-points): from 4 s (bands at 369 k-points) to 58 s (bands at 1,656 k-points) on 16 vCPUs, summing to 5.3 min.", "BoltzTraP2, band interpolation and Boltzmann transport, 5 runs (6 atoms): from 9 s (11 bands, 65 irreducible k-points) to 54 s (10 bands, 2,448 irreducible k-points) on 4 vCPUs (AMD EPYC), summing to 1.7 min.", "BoltzTraP2, band interpolation and Boltzmann transport, 2 runs (6 atoms, 11 bands): 5.2 min (6,624 irreducible k-points) and 16 min (13,356 irreducible k-points) on 32 vCPUs.", "Together these used 13 vCPU-hours."]}}